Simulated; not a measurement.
{"formula": "Y2PS", "space_group": "P4/mmm", "property": "Bader charges", "method": {"name": "r²SCAN, with Bader's analysis of the density", "program": "our DFT code", "known_error": "In our tests on over 100 crystals, our DFT code's and VASP's mean charges of an element differed by 0.01 e in the median, and by about 0.3 e at most, in perchlorates, where our DFT code's match a calculation with all the electrons."}, "notes": ["A Bader charge is not an oxidation state: in a salt it's usually smaller, and in an alloy it also counts how the atoms share the space.", "Our own script averages the atoms' charges, and gives any maximum of the density on a bond between two like atoms of a non-metal or metalloid to those atoms.", "Electrons between the atoms, as in an electride, count as an atom's unless the density has a maximum there."], "structure": {"cell": {"a": 3.962, "c": 5.595}, "sites": [["Y", "1a", 0, 0, 0], ["Y", "1d", 0.5, 0.5, 0.5], ["P", "1b", 0, 0, 0.5], ["S", "1c", 0.5, 0.5, 0]], "relaxed_in": "r²SCAN", "starting_structure": "a calculated one from the Alexandria database"}, "values": {"mean_charges_e": {"Y": 1.81, "P": -1.99, "S": -1.62}, "mean_basin_volumes_Å3": {"Y": 15.1, "P": 30.4, "S": 27.3}}, "ground_state": {"method": "r²SCAN", "program": "our DFT code", "energy_above_hull_meV_per_atom": 0, "magnetic_order": "none"}, "run_times": {"this_property": ["Our DFT code, r²SCAN single point with Bader charges (4 atoms, 2,304 k-points): 12 s on 4 vCPUs (AMD EPYC)."]}}